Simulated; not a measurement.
{"formula": "RbClO3", "space_group": "R3m", "property": "relaxed structure and ground state", "method": {"name": "PBE0", "program": "dft", "in_general": "The crystal is relaxed with density functional theory in a plane-wave PAW code, using PBE0, a hybrid functional with a quarter of exact exchange, with spin. DFT starts from a learned potential's guess (PET-MAD or PET-OMat) where that lies near the starting structure, and from the starting structure too where the guess goes far. A few collinear magnetic orders are tried wherever a moment survives, and the relaxation keeps the starting symmetry unless such an order lowers it. All this is at 0 K, for perfectly ordered crystals, without zero-point energy, spin–orbit coupling, a Hubbard U or long-range dispersion forces. Here r²SCAN relaxes each crystal first and searches its magnetic orders. PBE0 then relaxes it again on a coarser k-mesh, and its energy is corrected to the usual mesh by the change that r²SCAN shows between the two. In HSE06, where we tested it, that leaves an error of about 2 meV per atom in an insulator, and up to 20 in a metal. Where both functionals give a crystal no moments and a gap of over 0.15 eV, and r²SCAN shows that the coarser mesh displaces its structure, that is corrected in the same way."}, "values": {"volume_Å3_per_atom": 19.0, "density_g_per_cm3": 2.95, "formation_energy_eV_per_atom": -0.691, "band_gap_eV": 7.97, "least_direct_gap_eV": 7.97, "magnetic_order": "none"}, "structure": {"cell": {"a": 6.03, "c": 9.049}, "sites": [["Rb", "3a", 0, 0, 0], ["Cl", "3a", 0, 0, 0.4871], ["O", "9b", 0.1314, 0.8686, 0.4256]], "relaxed_in": "PBE0", "starting_structure": "a measured one from the Crystallography Open Database", "before_relaxation": {"space_group": "R3m", "cell": {"a": 6.092, "c": 8.173}, "sites": [["Rb", "3a", 0, 0, 0], ["Cl", "3a", 0, 0, 0.4668], ["O", "9b", 0.1296, 0.8704, 0.3981]]}}, "measured": ["Measured at an unlisted temperature: a = 6.092 Å and c = 8.173 Å (Brunton, Materials Research Bulletin 8, 791, 1973; COD 1524107). The relaxed volume is 8.5% larger. In the measured cell, the relaxed fractional coordinates put every atom within 0.17 Å of its measured place."], "notes_on_the_results": {"notes": ["Relaxed RbClO₃: space group R3m, 5 atoms in the primitive cell, 19.00 Å³ per atom, 2.95 g/cm³", "Neighbours: Rb has 9 O (3 at 3.03 and 6 at 3.15 Å). Cl has 3 O at 1.48 Å. O has 1 Cl at 1.48 Å and 3 Rb (1 at 3.03 and 2 at 3.15 Å).", "Formation energy: −0.691 eV per atom, from bcc Rb (space group Im-3m), Cl₂ molecules and O₂ molecules.", "Magnetism: no moments.", "r²SCAN had relaxed the crystal to 17.30 Å³ per atom.", "Band gap (PBE0): 7.97 eV, direct, at the zone-boundary point k = (0, 0, 1.5). On this structure r²SCAN's gap is 5.97 eV, and direct. Here k is in the reciprocal axes of the conventional cell."]}, "run_times": {"this_calculation": ["r²SCAN single point, 4 runs (5 atoms): from 4 s (32 k-points) to 7 s (108 k-points, spin-polarised) on 4 vCPUs (Intel Xeon), summing to 23 s.", "r²SCAN relaxation (5 atoms, 108 k-points, 5 steps): 6 s on 4 vCPUs (Intel Xeon).", "PBE0 relaxation, 2 runs (5 atoms, 32 k-points): 13 s (11 steps) and 22 s (2 steps) on 16 vCPUs.", "r²SCAN single point with band energies, 2 runs (5 atoms, 108 k-points): 4 s (bands at 16 k-points) and 8 s (bands at 101 k-points) on 4 vCPUs.", "PBE0 single point (5 atoms, 50 k-points): 5 s on 16 vCPUs (AMD EPYC).", "Together these used 13 vCPU-minutes."]}}